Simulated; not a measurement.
{"formula": "Nb2FeGe2", "space_group": "C2/m", "property": "electric field gradients and quadrupole couplings", "method": {"name": "r²SCAN", "program": "dft", "known_error": "In our tests on 74 crystals, none a known magnet or with a U, 83 quadrupole couplings lay typically 10% from the measured ones, but small ones can be far off, and in four salts with nearly degenerate d orbitals Fe's Mössbauer splittings were mostly 1.6 to 3 times too large."}, "notes": ["The gradients are for atoms at rest. Vzz is the tensor's principal value of largest size. A coupling is the size of eQVzz/h, for the isotope's tabulated quadrupole moment Q (Stone, IAEA, INDC(NDS)-0833, 2021). A site's number counts its element's sites in the structure's order.", "The gradients are those of the magnetic state, whose order, uneven filling of the orbitals or slight distortion can give a site a gradient or an asymmetry that the structure's symmetry forbids. Where it makes a site's atoms differ, the largest is given. An NQR line leaves out the hyperfine field of that order, which would split it.", "The remaining notes are on the crystal's structure and ground state.", "r²SCAN puts the magnetic metals Cr, Fe and Co too low in energy beside many of their compounds, so one that has been made can seem unstable, most of all where that element is among its competing phases.", "r²SCAN can give a metal moments that are too large, or that the real one lacks, and can choose the wrong order."], "caution": "Some of these results are doubtful; see the notes after them.", "values": {"sites": {"Nb1": {"Vzz_1e21_V_per_m2": -5.03, "asymmetry": 0.63, "Vzz_axis": "towards a neighbouring Fe", "isotope": "93Nb", "quadrupole_coupling_size_MHz": 38.9, "highest_NQR_line_MHz": 6.27}, "Nb2": {"Vzz_1e21_V_per_m2": 4.34, "asymmetry": 0.72, "Vzz_axis": "along b", "isotope": "93Nb", "quadrupole_coupling_size_MHz": 33.6, "highest_NQR_line_MHz": 5.35}, "Fe": {"Vzz_1e21_V_per_m2": 3.73, "asymmetry": 0.66}, "Ge1": {"Vzz_1e21_V_per_m2": 8.13, "asymmetry": 0.58, "isotope": "73Ge", "quadrupole_coupling_size_MHz": 38.5, "highest_NQR_line_MHz": 6.25}, "Ge2": {"Vzz_1e21_V_per_m2": 7.56, "asymmetry": 0.48, "isotope": "73Ge", "quadrupole_coupling_size_MHz": 35.8, "highest_NQR_line_MHz": 5.86}}}, "structure": {"cell": {"a": 9.665, "b": 3.875, "c": 9.294, "beta": 117.63}, "sites": [["Nb", "4i", 0.0047, 0, 0.1739], ["Nb", "4i", 0.185, 0, 0.6017], ["Fe", "4i", 0.2868, 0, 0.1414], ["Ge", "4i", 0.3527, 0, 0.9266], ["Ge", "4i", 0.4705, 0, 0.6193]], "relaxed_in": "r²SCAN", "starting_structure": "a calculated one from the Alexandria database"}, "ground_state": {"method": "r²SCAN", "program": "dft", "energy_above_hull_meV_per_atom": 132, "magnetic_order": "antiferromagnetic"}, "notes_on_the_results": {"notes": ["By Löwdin's projections, Nb1's d orbitals hold 4.37 electrons, and dxy + dx²−y² − (dxz + dyz)/2 − dz² is −0.06, with z along the axis of Vzz; Nb2's d orbitals hold 4.37 electrons, and dxy + dx²−y² − (dxz + dyz)/2 − dz² is +0.07, with z along the axis of Vzz. These counts move charge from anions to cations, so they compare only between sites with like neighbours, and to about 0.03 electron. A positive imbalance makes Vzz more positive, but uneven p orbitals, which aren't counted, often outweigh it.", "At Fe, Ge1 and Ge2, a coarser mesh of k-points may change the gradient by up to a quarter, or by 0.04 × 10²¹ V/m² where it is small."]}, "run_times": {"this_property": ["r²SCAN single point with electric field gradients, 2 runs (20 atoms, spin-polarised): 55 s (320 k-points) and 95 s (640 k-points) on 16 vCPUs (AMD EPYC).", "r²SCAN single point (20 atoms, 320 k-points, spin-polarised): 91 s on 16 vCPUs (AMD EPYC).", "Together these used 64 vCPU-minutes."]}}